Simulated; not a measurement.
{"series": "added X (4.0 per nm², or 1/4 for each (1×1) cell of the unreconstructed face), on bare Rh(111)", "what_changes": "the halogen X", "about": "These values are gathered from the members' own records, and the series may have further members that aren't given here. A pair of members is compared in the methods that have both. The methods disagree on it if two put it in opposite orders, each by more than any stated margin, and it's otherwise too close to tell if one is within that margin. Signs are counted likewise. A percentage is null where the mean size is within the margin. Agreement between methods doesn't show that they're right.", "quantities": [{"quantity": "the mean energy of 1/2 X₂(g) → X(surface), in eV", "methods_and_checks": ["r²SCAN+rVV10, on the lowest structures that a search on learned potentials and DFT's relaxations found. A mean or a change counts from the starting surface. RPBE and rev-vdW-DF2 are single points on the r²SCAN+rVV10 structures and lattice, and of those only rev-vdW-DF2 has dispersion. The cell keeps the untreated lattice, so a modified layer can be strained. Energies have no zero-point, thermal or spin–orbit terms, and none is a barrier. Against measurements, r²SCAN+rVV10 overbound atoms on metals by a mean 12% of their bonds (28% for halogens), where RPBE erred by 5%, and its shifts of levels were off by 38%. Both missed our marks."], "members": [{"member": "F", "note": "The added atoms lie on the surface, and break none of its back bonds. Its own record lists a doubt.", "r²SCAN+rVV10": -2.88, "RPBE": -2.22, "rev-vdW-DF2": -2.58}, {"member": "Cl", "note": "The added atoms lie on the surface, and break none of its back bonds. Its own record lists a doubt.", "r²SCAN+rVV10": -2.44, "RPBE": -1.62, "rev-vdW-DF2": -2.14}, {"member": "Br", "note": "The added atoms lie on the surface, and break none of its back bonds. Its own record lists a doubt.", "r²SCAN+rVV10": -2.41, "RPBE": -1.55, "rev-vdW-DF2": -2.11}, {"member": "I", "note": "The added atoms lie on the surface, and break none of its back bonds. Its own record lists a doubt.", "r²SCAN+rVV10": -2.48, "RPBE": -1.54, "rev-vdW-DF2": -2.2}], "agreement": {"margin": 0.03, "all methods": {"on_each_member's_sign": {"agree": 4, "disagree": 0}, "on_each_pair's_order": {"agree": 3, "disagree": 1, "too_close_to_tell": 2}}, "RPBE against r²SCAN+rVV10": {"on_each_member's_sign": {"agree": 4, "disagree": 0}, "on_each_pair's_order": {"agree": 3, "disagree": 1, "too_close_to_tell": 2}, "mean_difference": 0.82, "mean_absolute_difference_as_percent_of_the_mean_size": 32.1, "mean_absolute_difference_in_changes_between_members_as_percent_of_their_mean_size": 60.7}, "rev-vdW-DF2 against r²SCAN+rVV10": {"on_each_member's_sign": {"agree": 4, "disagree": 0}, "on_each_pair's_order": {"agree": 5, "disagree": 0, "too_close_to_tell": 1}, "mean_difference": 0.295, "mean_absolute_difference_as_percent_of_the_mean_size": 11.6, "mean_absolute_difference_in_changes_between_members_as_percent_of_their_mean_size": 4.1}}}, {"quantity": "the change of the work function, in eV", "methods_and_checks": ["r²SCAN+rVV10, on the lowest structures that a search on learned potentials and DFT's relaxations found. A mean or a change counts from the starting surface. RPBE and rev-vdW-DF2 are single points on the r²SCAN+rVV10 structures and lattice, and of those only rev-vdW-DF2 has dispersion. The cell keeps the untreated lattice, so a modified layer can be strained. Energies have no zero-point, thermal or spin–orbit terms, and none is a barrier. Against measurements, r²SCAN+rVV10 overbound atoms on metals by a mean 12% of their bonds (28% for halogens), where RPBE erred by 5%, and its shifts of levels were off by 38%. Both missed our marks."], "members": [{"member": "F", "note": "Its own record lists a doubt.", "r²SCAN+rVV10": 0.66, "RPBE": 0.59, "rev-vdW-DF2": 0.57}, {"member": "Cl", "note": "Its own record lists a doubt.", "r²SCAN+rVV10": -0.09, "RPBE": -0.11, "rev-vdW-DF2": -0.23}, {"member": "Br", "note": "Its own record lists a doubt.", "r²SCAN+rVV10": -0.4, "RPBE": -0.42, "rev-vdW-DF2": -0.56}, {"member": "I", "note": "Its own record lists a doubt.", "r²SCAN+rVV10": -0.84, "RPBE": -0.83, "rev-vdW-DF2": -1.0}], "agreement": {"margin": 0.03, "all methods": {"on_each_member's_sign": {"agree": 4, "disagree": 0}, "on_each_pair's_order": {"agree": 6, "disagree": 0}}, "RPBE against r²SCAN+rVV10": {"on_each_member's_sign": {"agree": 4, "disagree": 0}, "on_each_pair's_order": {"agree": 6, "disagree": 0}, "mean_difference": -0.025, "mean_absolute_difference_as_percent_of_the_mean_size": 6.0, "mean_absolute_difference_in_changes_between_members_as_percent_of_their_mean_size": 5.0}, "rev-vdW-DF2 against r²SCAN+rVV10": {"on_each_member's_sign": {"agree": 4, "disagree": 0}, "on_each_pair's_order": {"agree": 6, "disagree": 0}, "mean_difference": -0.138, "mean_absolute_difference_as_percent_of_the_mean_size": 27.6, "mean_absolute_difference_in_changes_between_members_as_percent_of_their_mean_size": 4.8}}}, {"quantity": "the energy to take off Rh(g), in eV", "methods_and_checks": ["r²SCAN+rVV10. Each value is one local removal from the lowest structure that a search found, with ligands from within 5 Å. What stays behind was only relaxed, so a value is an upper bound, and can jump by several eV between members with the atom that was within reach and how well its hole heals. All the methods share those structures, so their agreement doesn't make such a jump a trend in etching. None has been checked against a measurement. RPBE and rev-vdW-DF2 are single points on the r²SCAN+rVV10 structures and lattice, and of those only rev-vdW-DF2 has dispersion. The cell keeps the untreated lattice, so a modified layer can be strained. Energies have no zero-point, thermal or spin–orbit terms, and none is a barrier."], "members": [{"member": "F", "note": "Bonds cut: 9 Rh–Rh and 1 Rh–F. Its own record lists a doubt.", "r²SCAN+rVV10": 6.77, "RPBE": 5.57, "rev-vdW-DF2": 6.94}, {"member": "Cl", "note": "Bonds cut: 9 Rh–Rh and 1 Rh–Cl. Its own record lists a doubt.", "r²SCAN+rVV10": 6.96, "RPBE": 5.75, "rev-vdW-DF2": 7.15}, {"member": "Br", "note": "Bonds cut: 9 Rh–Rh and 1 Rh–Br. Its own record lists a doubt.", "r²SCAN+rVV10": 6.99, "RPBE": 5.8, "rev-vdW-DF2": 7.19}, {"member": "I", "note": "Bonds cut: 9 Rh–Rh and 1 Rh–I. Its own record lists a doubt.", "r²SCAN+rVV10": 6.96, "RPBE": 5.94, "rev-vdW-DF2": 7.16}], "agreement": {"margin": 0.03, "all methods": {"on_each_member's_sign": {"agree": 4, "disagree": 0}, "on_each_pair's_order": {"agree": 3, "disagree": 0, "too_close_to_tell": 3}}, "RPBE against r²SCAN+rVV10": {"on_each_member's_sign": {"agree": 4, "disagree": 0}, "on_each_pair's_order": {"agree": 3, "disagree": 0, "too_close_to_tell": 3}, "mean_difference": -1.15, "mean_absolute_difference_as_percent_of_the_mean_size": 16.7, "mean_absolute_difference_in_changes_between_members_as_percent_of_their_mean_size": 87.9}, "rev-vdW-DF2 against r²SCAN+rVV10": {"on_each_member's_sign": {"agree": 4, "disagree": 0}, "on_each_pair's_order": {"agree": 3, "disagree": 0, "too_close_to_tell": 3}, "mean_difference": 0.19, "mean_absolute_difference_as_percent_of_the_mean_size": 2.7, "mean_absolute_difference_in_changes_between_members_as_percent_of_their_mean_size": 15.2}}}, {"quantity": "the energy to take off RhX₃(g), in eV", "methods_and_checks": ["r²SCAN+rVV10. Each value is one local removal from the lowest structure that a search found, with ligands from within 5 Å. What stays behind was only relaxed, so a value is an upper bound, and can jump by several eV between members with the atom that was within reach and how well its hole heals. All the methods share those structures, so their agreement doesn't make such a jump a trend in etching. None has been checked against a measurement. RPBE and rev-vdW-DF2 are single points on the r²SCAN+rVV10 structures and lattice, and of those only rev-vdW-DF2 has dispersion. The cell keeps the untreated lattice, so a modified layer can be strained. Energies have no zero-point, thermal or spin–orbit terms, and none is a barrier."], "members": [{"member": "F", "note": "Bonds cut: 9 Rh–Rh and 8 Rh–F. It had 1 of its 3 ligands, and took 2 from other atoms. Its own record lists a doubt.", "r²SCAN+rVV10": 6.32, "RPBE": 3.95, "rev-vdW-DF2": 5.73}, {"member": "Cl", "note": "Bonds cut: 9 Rh–Rh and 8 Rh–Cl. It had 1 of its 3 ligands, and took 2 from other atoms. Its own record lists a doubt.", "r²SCAN+rVV10": 8.44, "RPBE": 5.49, "rev-vdW-DF2": 7.81}, {"member": "Br", "note": "Bonds cut: 9 Rh–Rh and 8 Rh–Br. It had 1 of its 3 ligands, and took 2 from other atoms. Its own record lists a doubt.", "r²SCAN+rVV10": 8.92, "RPBE": 5.84, "rev-vdW-DF2": 8.25}, {"member": "I", "note": "Bonds cut: 9 Rh–Rh and 8 Rh–I. It had 1 of its 3 ligands, and took 2 from other atoms. Its own record lists a doubt.", "r²SCAN+rVV10": 9.82, "RPBE": 6.38, "rev-vdW-DF2": 8.97}], "agreement": {"margin": 0.03, "all methods": {"on_each_member's_sign": {"agree": 4, "disagree": 0}, "on_each_pair's_order": {"agree": 6, "disagree": 0}}, "RPBE against r²SCAN+rVV10": {"on_each_member's_sign": {"agree": 4, "disagree": 0}, "on_each_pair's_order": {"agree": 6, "disagree": 0}, "mean_difference": -2.96, "mean_absolute_difference_as_percent_of_the_mean_size": 35.3, "mean_absolute_difference_in_changes_between_members_as_percent_of_their_mean_size": 30.4}, "rev-vdW-DF2 against r²SCAN+rVV10": {"on_each_member's_sign": {"agree": 4, "disagree": 0}, "on_each_pair's_order": {"agree": 6, "disagree": 0}, "mean_difference": -0.685, "mean_absolute_difference_as_percent_of_the_mean_size": 8.2, "mean_absolute_difference_in_changes_between_members_as_percent_of_their_mean_size": 7.5}}}]}